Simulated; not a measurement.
{"formula": "AgCuS", "space_group": "Pnma", "property": "point defect", "of": {"defect": "interstitial H"}, "method": {"name": "r²SCAN supercell at one k-point, searched from several starting structures in PBEsol, corrected for its size, and set against HSE06's band edges", "program": "VASP 6.6.1, with our DFT code for the band edges and the permittivity, and pydefect 0.10.1 for the correction", "known_error": "Hydrogen's levels were 0.07 eV from measured ones on average in eight semiconductors; formation energies were 0.5 eV off for Schottky and Frenkel pairs, nearly all in halides, and a like calculation of neutral oxygen vacancies was 0.8 eV off."}, "notes": ["Charges from +1 to −1 were calculated, in a supercell of 48 atoms whose images lie 10.3 Å apart. There, at one mean-value k-point, away from Γ, VASP relaxed 13 defect structures with PBEsol, and then, with r²SCAN, the best at each charge that the defect held. A relaxation stops, often at its first step in the second functional, once it is predicted to gain under 4 meV more in the first or 8 meV in the second, and that gain is counted. One that runs out of steps may have up to 50 meV left. The size correction (after Kumagai and Oba) uses a static permittivity of 12 to 22 by axis.", "Aligned by the mean electrostatic potential, HSE06's valence-band top lies 0.68 eV below r²SCAN's, and its conduction-band bottom 0.12 eV below r²SCAN's, whose gap is 0.66 eV with the supercell's settings. Unless it is said below, a deep level stays put while those edges move, so its depth changes by that edge's shift.", "H₂ is taken as no richer than at 1000 K and 1 bar, and all else is at 0 K. Steam and hydrogen's other gaseous compounds are counted only as solids at 0 K, so in a crystal that hydrogen reduces easily the true formation energy is higher.", "Only its likeliest places were calculated, so a lower one may have been missed. Only the nearest neighbours are listed, so longer bonds may be left out.", "The remaining notes are on the crystal's structure and ground state.", "A measured crystal that otherwise matches it is reported with a distortion to a lower symmetry, which the calculated one lacks.", "r²SCAN puts Cu's and Ag's filled d levels too high, so such a compound's gap is typically 0.6 to 1.1 eV too narrow, and can close."], "structure": {"cell": {"a": 8.156, "b": 3.98, "c": 6.577}, "sites": [["Ag", "4c", 0.0127, 0.25, 0.1787], ["Cu", "4c", 0.24, 0.25, 0.8015], ["S", "4c", 0.2268, 0.25, 0.4519]], "relaxed_in": "r²SCAN", "starting_structure": "a measured one from the Crystallography Open Database"}, "values": {"host_band_gap_eV": 1.22, "stable_charges": [1, -1], "transition_levels": [{"charges": "+1/-1", "above_valence_band_eV": 0.61, "below_conduction_band_eV": 0.61}], "formation_energy_with_fermi_level_at_valence_band_top_eV": {"+1": 1.03, "-1": 2.25}, "formation_energy_with_fermi_level_in_mid_gap_eV": 1.64, "growth_for_these_energies": {"favours_the_defect": "most", "chemical_potentials_from_elements_at_0_K_eV": {"H": -0.71}, "in_equilibrium_with": ["H₂ gas at 1000 K and 1 bar"]}}, "ground_state": {"method": "r²SCAN", "program": "our DFT code", "energy_above_hull_meV_per_atom": 17, "magnetic_order": "none"}, "notes_on_the_results": {"notes": ["The level (+1/−1) takes more than one electron at once (negative U), and there the charge 0 lies 0.52 eV higher by a hydrogen-like estimate.", "At a charge of +1, it has 1 S at 1.38 Å. At a charge of −1, it has 2 Cu at 1.66 to 1.80 Å and 2 Ag at 2.10 Å.", "The remaining notes are on the crystal's structure and ground state.", "The crystal's relaxation began in space group Pmc2_1 with 12 atoms in the primitive cell, and ended within 0.03 Å of the higher symmetry of space group Pnma."]}, "run_times": {"this_property": ["Our DFT code, r²SCAN single point, 2 runs (12 atoms): 11 s (54 k-points) and 27 s (200 k-points) on 4 vCPUs (AMD EPYC).", "Our DFT code, HSE06 single point with band energies (12 atoms, 72 k-points, bands at 2 k-points): 1.9 min on 16 vCPUs (AMD EPYC).", "Our DFT code, r²SCAN single point with band energies (12 atoms, 108 k-points, bands at 4 k-points): 17 s on 4 vCPUs (AMD EPYC).", "Our DFT code, r²SCAN DFPT Γ-point phonons, permittivity and Born charges with their ground state (12 atoms, 200 k-points, further k-points of its own for the field's response): 2.9 min on 16 vCPUs (AMD EPYC).", "pydefect, finite-size charge corrections, 13 runs: 2 to 3 s each on 4 vCPUs (AMD EPYC), summing to 27 s.", "Its runs, timed or not, include those on the perfect crystal, and any on an element, but not those behind its hull of competing phases."]}}